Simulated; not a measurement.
{"formula": "Sr2B5O9Cl", "space_group": "Pnn2", "property": "relaxed structure and formation energy", "method": {"name": "r²SCAN", "program": "dft", "known_error": "On oxides and halides in our tests, it missed measured formation enthalpies by 0.07 eV per atom and volumes by 1% on average. Its competing phases and elements may have used any of our builds. Put on one zero, their energies agreed within 0.13 meV per atom in nine of ten, but about one magnetic run in fifty ended in another state."}, "notes": ["A learned potential took the relaxation's first steps, and DFT finished it. No distortion of lower symmetry was looked for, except any that an order of spins or orbitals brings, so the crystal may be unstable against one.", "The hull is built from a list of measured and predicted phases of these elements, in the same method. Most of those were relaxed by a learned potential and then loosely by DFT, which in a few left the potential's cell as it was.", "A label such as Sr1 counts that element's sites, in the structure's order.", "Our list of phases has no other structure of this formula, so none was compared.", "The gap in r²SCAN is typically 20 to 30% too narrow, by our tests."], "structure": {"cell": {"a": 11.324, "b": 11.422, "c": 6.5}, "sites": [["Sr", "4c", 0.0468, 0.2476, 0], ["Sr", "4c", 0.2411, 0.4727, 0.3375], ["B", "4c", 0.0045, 0.7495, 0.4664], ["B", "4c", 0.1765, 0.7267, 0.6942], ["B", "4c", 0.2044, 0.8122, 0.3417], ["B", "4c", 0.2174, 0.2058, 0.5244], ["B", "4c", 0.2354, 0.0357, 0.3011], ["O", "4c", 0.0483, 0.7172, 0.6524], ["O", "4c", 0.0765, 0.7894, 0.313], ["O", "4c", 0.1128, 0.2633, 0.4213], ["O", "4c", 0.1826, 0.7548, 0.912], ["O", "4c", 0.2096, 0.076, 0.4925], ["O", "4c", 0.2236, 0.2202, 0.7451], ["O", "4c", 0.2316, 0.8165, 0.5631], ["O", "4c", 0.2346, 0.6135, 0.6467], ["O", "4c", 0.2349, 0.9224, 0.2398], ["Cl", "2a", 0, 0, 0.895], ["Cl", "2b", 0, 0.5, 0.1438]], "relaxed_in": "r²SCAN", "before_relaxation": {"source": "a measured one from the Crystallography Open Database", "space_group": "Pnn2", "cell": {"a": 11.302, "b": 11.408, "c": 6.494}, "sites": [["Sr", "4c", 0.0461, 0.2478, 0], ["Sr", "4c", 0.2411, 0.4736, 0.3376], ["B", "4c", 0.0045, 0.7491, 0.4748], ["B", "4c", 0.176, 0.7269, 0.6948], ["B", "4c", 0.2036, 0.8132, 0.3388], ["B", "4c", 0.2155, 0.2039, 0.5208], ["B", "4c", 0.2343, 0.0357, 0.2988], ["O", "4c", 0.0489, 0.7179, 0.6518], ["O", "4c", 0.0764, 0.7886, 0.3136], ["O", "4c", 0.1115, 0.2636, 0.4201], ["O", "4c", 0.1838, 0.7549, 0.9097], ["O", "4c", 0.2098, 0.0757, 0.4917], ["O", "4c", 0.2232, 0.219, 0.7446], ["O", "4c", 0.2311, 0.8164, 0.5645], ["O", "4c", 0.2352, 0.6136, 0.6504], ["O", "4c", 0.2352, 0.9216, 0.2358], ["Cl", "2a", 0, 0, 0.895], ["Cl", "2b", 0, 0.5, 0.1424]]}}, "values": {"formation_energy_eV_per_atom": -2.874, "energy_above_hull_meV_per_atom": 0, "cohesive_energy_eV_per_atom": 6.49, "band_gap_eV": 6.03, "gap_is_direct": false, "least_direct_gap_eV": 6.04, "density_g_per_cm3": 3.23, "volume_Å3_per_atom": 12.36, "magnetic_order": "none", "dimensions_of_bonding": 3, "is_polar": true, "nearest_neighbours_Å": {"B–O": 1.35, "Sr–O": 2.5, "Sr–Cl": 2.96}, "neighbours": {"Sr1 and Sr2": "7 O at 2.50 to 3.06 Å and 2 Cl at 2.96 to 3.08 Å [more O from 3.60 Å]", "B1 and B5": "3 O at 1.35 to 1.38 Å", "B2, B3 and B4": "4 O at 1.45 to 1.51 Å", "O1, O2, O5 and O9": "2 B at 1.35 to 1.50 Å (117 to 134° apart) and 1 Sr at 2.50 to 2.69 Å", "O3, O4, O6 and O7": "2 B at 1.37 to 1.51 Å (116 to 128° apart) and 2 Sr at 2.54 to 2.92 Å", "O8": "2 B at 1.38 and 1.48 Å (121° apart) and 2 Sr at 2.57 and 3.06 Å", "Cl1": "4 Sr (2 at 2.96 and 2 at 2.97 Å)", "Cl2": "4 Sr (2 at 3.02 and 2 at 3.08 Å)"}, "shortest_distances_of_other_pairs_Å": {"Sr–B": 3.09}, "lowest_mixture_of_other_formulas": [{"formula": "SrB4O7", "space_group": "Pmn2_1", "share_of_atoms": 0.706, "formation_energy_eV_per_atom": -2.823, "structure_is_from": "the Materials Project"}, {"formula": "SrB2O4", "space_group": "P2_1/c", "share_of_atoms": 0.206, "formation_energy_eV_per_atom": -2.923, "structure_is_by_analogy": true}, {"formula": "SrCl2", "space_group": "Fm-3m", "share_of_atoms": 0.088, "formation_energy_eV_per_atom": -2.853, "structure_is_from": "the Materials Project"}], "energy_above_that_mixture_meV_per_atom": -28}, "measured": ["Measured at an unlisted temperature: a = 11.302 Å, b = 11.408 Å and c = 6.494 Å (Wang et al., ACS Applied Materials & Interfaces, 2020; COD 4517315). The relaxed volume is 0.4% larger. In the measured cell, the relaxed fractional coordinates put every atom within 0.06 Å of its measured place.", "Measured: volume 12.31 Å³/atom (diffraction)."], "notes_on_the_results": {"notes": ["Through its 7 O and 2 Cl, each Sr shares faces with 2 Sr, edges with 1 Sr and 4 B, and corners with 3 Sr and 6 B. Through its 3 to 4 O, each B shares edges with 1 to 3 Sr, and corners with 1 to 4 Sr and 3 to 4 B (B–O–B 116 to 134°).", "The formation energy is relative to fcc Sr (ferromagnetic in r²SCAN, unlike the real metal; the moments lower that metal by about 8 meV per Sr atom), α-rhombohedral B, O₂ molecules and Cl₂ molecules.", "The SrB₂O₄ in the mixture lies 7 meV per atom below a measured form, which is in space group Pbcn (COD 2004652).", "The relaxed crystal is itself among the listed phases, one from the Materials Project, and the Materials Project or the COD lists a sample in its space group.", "No moments survive from a start with parallel spins.", "The band gap is indirect, from the zone-boundary point k = (0.5, 0.5, 0.5) to Γ. The least direct gap lies at Γ. Here k is in the reciprocal axes of the conventional cell."]}, "run_times": {"relaxation_and_ground_state": ["The learned potential PET-MAD, first guess at the structure, which DFT may not use (68 atoms): 23 s on 4 vCPUs (Intel Xeon).", "r²SCAN single point, 2 runs (68 atoms): 24 s (12 k-points, spin-polarised) and 34 s (54 k-points) on 16 vCPUs (AMD EPYC).", "r²SCAN relaxation (68 atoms, 12 k-points, 6 steps): 35 s on 16 vCPUs (AMD EPYC).", "r²SCAN single point with band energies, 2 runs (68 atoms, 12 k-points): 35 s (bands at 22 k-points) and 59 s (bands at 47 k-points) on 16 vCPUs (AMD EPYC).", "Together these used 51 vCPU-minutes."]}}